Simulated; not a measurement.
{"fragment": "Cu(acac)2", "formula": "CuC10H14O4", "covered_by": "acac*, 2 in the cell, or 1.1 a nm²", "abbreviations": {"acac": "acetylacetonate, C5H7O2"}, "face": "θ-CuAl₂(001)", "about": "Part of a network of reactions for the thermal atomic layer deposition of CuAl2 on itself. The slab was cut from the crystal at rev-vdW-DF2's lattice (a = 6.044, c = 4.870 Å), and is 7.1 Å thick, with its lowest 55% of atoms held and Al outermost. In rev-vdW-DF2 it had the lowest surface energy of 29 endings of 9 low-index faces that aren't polar, each in its smallest cell, at chemical potentials midway between those of the film's equilibria with its two neighbouring solids. In rev-vdW-DF2's tests of this slab with Cl, CO and an adatom, a finer k-mesh than the energies' moved an energy of adsorption by up to 0.07 eV (5.8%), a wider cell (where the site was the same) by 0.02 eV (1.8%), and more held layers by 0.10 eV (8.0%), where the percentages are of those energies' mean size. The film is taken to be this form of the crystal, though it may grow in another, or be amorphous.", "method": "Plane-wave PAW DFT in our DFT code. rev-vdW-DF2 made the structures and vibrations, from starts that learned potentials proposed, and r²SCAN+rVV10, optB88-vdW and RPBE are single points on those structures. optB88-vdW is close kin to rev-vdW-DF2, so their agreement shows little. RPBE has no dispersion, so it binds large fragments too weakly, to the slab and to each other. A star marks what is adsorbed. Energies are electronic, with no zero-point energy unless they say so. PET-MAD ran with D3 dispersion. The slab is Al80Cu30, with its lowest 60 atoms held, in a cell of 1.83 nm² by 25 Å, with a dipole correction. Its k-mesh is 2×2 shifted for structures and 3×3 for energies, which are extrapolated from a Gaussian smearing of 0.2 eV. Each energy had a search for lower electronic states. rev-vdW-DF2's also tested for a magnet, and the other methods have spin only where it found one. In a bond or a structure the slab's atoms are marked (s) and the layer's (l), and z is from the slab's highest atom under the layer alone. Atoms count as bonded within 1.22 times the sum of their covalent radii plus 0.1 Å, and hollows of different stacking aren't told apart. Wavenumbers are with the slab held still, so by the reduced mass the stretch of a bond to one of its atoms is too low, by up to about half where that atom is much the lighter. The layer is held still too, so the stretch of a heavy atom's bond to one of its light atoms can be several times too low. The layer's copies are spectators, and whatever the equation names is added to them. Every structure has that same count, which stay whole on the slab but are arranged anew, and its energy is taken against the layer alone, as its own search arranged it, which needn't be the lowest way. What is added can squeeze the spectators into the rest of a small cell, which can cost more than on a wide face at this coverage. Only a metal atom that is added, bare or in a complex, may bond to spectators, and not if one of its ligands is their like. Any other bond to one counts as another species, and so as another step. Whether such a layer would form, or last at a process's temperature, isn't tested here.", "the_layer_alone_in_rev-vdW-DF2": {"copies_by_their_bonds": {"C to 1 Al; O to 1 Al; O to 2 Al": 1, "C to 1 Al; O to 2 Al (×2)": 1}}, "known_errors": ["Against 9 binding energies of H, O and small molecules on Ru, Rh and Ir, derived from measurements, the mean absolute error was 0.33 eV (29% of the mean size) in rev-vdW-DF2, 0.49 (43%) in r²SCAN+rVV10, 0.33 (29%) in optB88-vdW and 0.29 (25%) in RPBE. In rev-vdW-DF2, all of them were too strong. RPBE's error is mostly that of NH₃ and two alkanes, which it binds too weakly or not at all. In rev-vdW-DF2, 7 differences between them of over 0.2 eV (0.61 on average) were 25% off, and 100% had the right sign. So rev-vdW-DF2 missed our pass mark (0.2 eV and 25%, with differences under 50% off and 85% right in sign). Trends between faces are barely tested. No measured case had a halogen, a precursor or a large ligand, or was on Mo or a compound.", "In all 26 whole reactions that were checked against tabulated enthalpies (of metal halides, carbonyls and RuO₄), all four methods put the way from the gaseous precursor to the film too far uphill, by a mean 1.6 to 1.9 eV a molecule (47% to 57% of the mean size). Their spread doesn't show this error, and how it's shared among the steps is unknown.", "That check is of clean faces. Among spectators only two values were checked, water's binding among O on Ru and CO's barrier to burning among O on Rh (with 0.44 of a layer, against the measured 0.5), and the mean absolute error was 0.18 eV (20% of the mean size) in rev-vdW-DF2, 0.33 (37%) in r²SCAN+rVV10, 0.18 (21%) in optB88-vdW and 0.27 (30%) in RPBE. These are too few for a pass.", "A lower arrangement may exist. A fragment that is no step's reactant has seldom had such a start.", "Of 161 random states and tops on covered faces, a search twice as long from another seed found one lower by over 0.1 eV for 29 (18%), by 1.12 eV at most, and only a higher one for 25. It found one for 1 of the 2 that had none.", "In 14 random cases with no spin in the narrower cells, VASP's r²SCAN+rVV10 gave the saddles' heights over their two ends within 0.008 eV of this program's on average (1.0% of their mean size), and 0.04 eV at worst."], "search": "The learned potential PET-MAD relaxed 56 starts, and then 32 changes to the lowest. The starts brought the free molecule down onto the layer or into a hole in it, or took its poses from the clean face, so a lower form may lie behind a barrier. One more had DFT's state on the clean face, held while the spectators settled. Some were set aside, as it broke up (23 starts). Another learned potential relaxed the lowest again. DFT relaxed 6 of the proposed structures. The given state is from one that was taken from the path of a step.", "reaction": "Cu(acac)2(g) → Cu(acac)2*", "its_energy_eV": {"covered": {"rev-vdW-DF2": -4.83, "r²SCAN+rVV10": -4.87, "optB88-vdW": -5.24, "RPBE": -1.91, "range": "3.33 eV, 79% of their mean size (0.41 eV without RPBE)", "signs": "agree"}}, "entrance": "PET-MAD pressed the molecule through the layer onto the slab and lifted it off in several ways, and DFT relaxed only the highest point of the lowest one or two, with the height of its centre held and springs that keep its bonds from stretching far, which can raise it. A point whose layer then moved by over 0.8 Å is passed over, so the easiest way in may be lower. It lay 5.4 Å from the slab, and at -0.18 eV against the free molecule in rev-vdW-DF2. So no clear barrier over the gas was seen, but the potential may hide one further in. The layer moved by up to 0.3 Å in that relaxation, so a point further in may lie higher.", "in_rev-vdW-DF2": {"bonded": "Cu to 4 Al and 1 Cu; C to 1 Al; O to 2 Al; O to 1 Al (×3)", "bonds_to_the_slab_Å": {"Cu1–Cu(s)": [2.38], "Cu1–Al(s)": [2.51, 2.61, 2.65, 2.88], "C6–Al(s)": [2.09], "O7–Al(s)": [1.83, 1.93], "O15–Al(s)": [1.83], "O21–Al(s)": [1.85], "O29–Al(s)": [1.9]}, "own_bonds_Å": {"C2–C6": 1.52, "C6–O7": 1.52, "C6–C8": 1.49, "C8–C10": 1.35, "C10–C11": 1.5, "Cu1–O15": 2.12, "C10–O15": 1.37, "C16–C20": 1.5, "C20–O21": 1.31, "C20–C22": 1.41, "C22–C24": 1.39, "C24–C25": 1.5, "Cu1–O29": 2.18, "C24–O29": 1.32}, "bader_charge_e": -3.67, "bader_charges_e": {"Cu1": -0.03, "C2": 0.02, "C6": -0.19, "O7": -1.42, "C8": -0.06, "C10": 0.49, "C11": 0.04, "O15": -1.33, "C16": 0.01, "C20": 0.68, "O21": -1.35, "C22": -0.04, "C24": 0.65, "C25": 0.02, "O29": -1.33}, "work_function_eV": {"the_layer_alone": 3.69, "with_it": 3.32}, "to_the_nearest_spectators_Å": ["H18–H(l) 2.35", "Cu1–H(l) 2.59"], "structure_Å": "Cu1 0.00 0.00 0.94; C2 -4.53 -2.67 2.30; H3 -4.78 -3.54 2.93; H4 -5.39 -2.49 1.64; H5 -4.38 -1.79 2.95; C6 -3.26 -2.97 1.51; O7 -2.92 -1.71 0.72; C8 -2.16 -3.26 2.47; H9 -2.44 -3.91 3.30; C10 -0.90 -2.78 2.46; C11 0.13 -3.03 3.51; H12 -0.26 -3.66 4.32; H13 0.48 -2.08 3.94; H14 1.02 -3.53 3.07; O15 -0.44 -2.01 1.42; C16 4.15 -1.48 2.79; H17 4.66 -1.89 1.90; H18 3.71 -2.35 3.32; H19 4.90 -1.01 3.44; C20 3.07 -0.54 2.38; O21 2.18 -1.01 1.54; C22 2.95 0.73 2.98; H23 3.64 0.94 3.79; C24 2.05 1.73 2.64; C25 1.99 3.03 3.39; H26 0.95 3.24 3.69; H27 2.29 3.85 2.72; H28 2.63 3.03 4.28; O29 1.25 1.67 1.59; Cu(s) 0.15 -0.27 -1.42; Al(s) -1.71 1.35 -0.29; Al(s) 1.60 1.65 -0.28; Al(s) -1.26 -2.02 -0.21; Al(s) 2.07 -1.65 -0.19; Al(s) -3.40 -4.27 -0.11; Al(s) -4.15 -1.08 -0.47; H(l) 3.89 -4.68 3.06; H(l) -1.98 0.26 2.59"}, "notes": ["So that value says nothing of the layer's effect, and isn't given."], "doubts": ["Some of these results are doubtful; see the notes after them."], "notes_on_the_results": {"doubts": ["On PET-MAD 23 of 56 starts of Cu(acac)2* broke up, so it may split where it reaches the slab, as most of those starts put it in a ready hole in the layer. Its state is only the lowest that stayed whole."]}, "run_times": ["a search for a fragment's layers with the learned potential PET-MAD (250 atoms): 6,349 s on 16 vCPUs (AMD EPYC).", "anneals by molecular dynamics, and relaxations with a learned potential, and not DFT (138 atoms): 85 s on one shared H100.", "relaxations with a learned potential, and not DFT, 2 runs (138 to 167 atoms): 3 s each on one shared H100.", "rev-vdW-DF2 relaxation of a slab in our DFT code, 11 runs (138 to 167 atoms): 132 to 1,595 s each on 16 vCPUs (AMD EPYC, Intel Xeon).", "rev-vdW-DF2 single point on a slab in our DFT code, with a search for lower electronic states, 6 runs (138 to 167 atoms): 54 to 561 s each on 16 vCPUs (AMD EPYC, Intel Xeon).", "a search for a fragment's poses with the learned potential PET-MAD (139 atoms): 1,261 s on 16 vCPUs (AMD EPYC).", "a search for a fragment's poses among spectators with the learned potential PET-MAD (167 atoms): 5,643 s on 16 vCPUs (Intel Xeon).", "a search for spectators' places around a held fragment with the learned potential PET-MAD (167 atoms): 315 s on 16 vCPUs (AMD EPYC).", "r²SCAN+rVV10 single point on a slab in our DFT code, with a search for lower electronic states, 3 runs (138 to 167 atoms): 237 to 525 s each on 16 vCPUs (AMD EPYC, Intel Xeon).", "optB88-vdW single point on a slab in our DFT code, with a search for lower electronic states, 3 runs (138 to 167 atoms): 90 to 289 s each on 16 vCPUs (AMD EPYC, Intel Xeon).", "RPBE single point on a slab in our DFT code, with a search for lower electronic states, 3 runs (138 to 167 atoms): 60 to 87 s each on 16 vCPUs (AMD EPYC).", "rev-vdW-DF2 force constants of an adsorbate by finite differences in our DFT code, 5 runs (167 atoms): 785 to 5,867 s each on 16 vCPUs (AMD EPYC, Intel Xeon).", "rev-vdW-DF2 relaxation with a molecule's height held in our DFT code, with the learned potential PET-MAD choosing the steps, 2 runs (167 atoms): 630 to 719 s each on 16 vCPUs (AMD EPYC).", "rev-vdW-DF2 single point on a slab in our DFT code, with a search for lower electronic states (167 atoms): 443 s on 32 vCPUs (Intel Xeon).", "r²SCAN+rVV10 single point on a slab in our DFT code, with a search for lower electronic states (167 atoms): 446 s on 32 vCPUs (Intel Xeon).", "optB88-vdW single point on a slab in our DFT code, with a search for lower electronic states (167 atoms): 268 s on 32 vCPUs (Intel Xeon).", "RPBE single point on a slab in our DFT code, with a search for lower electronic states (167 atoms): 417 s on 32 vCPUs (Intel Xeon)."]}